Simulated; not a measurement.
{"formula": "NiIrCuGa", "space_group": "Pmmm", "property": "plasma frequency and Fermi velocity", "method": {"name": "r²SCAN", "program": "The DFT code and BoltzTraP2 26.3.1", "known_error": "In our tests on 28 metals, its plasma frequencies missed the measured ones by 13% in the median and were mostly too high, most of all in the magnets Fe and FeSn, at 1.7 and 2.6 times the measured."}, "notes": ["BoltzTraP2 interpolated the bands from 1620 irreducible k-points. The sums over the Fermi surface are at 300 K, without spin–orbit coupling. The plasma frequency is Drude's, unscreened. All electrons are taken to have one mean free path λ, which isn't calculated. Correlations that make electrons heavier are left out."], "values": {"plasma_frequency_eV": 5.29, "rms_fermi_velocity_1e5_m_per_s": 4.45, "resistivity_times_mean_free_path_1e-16_ohm_m2": 8.87, "lowest_plasma_frequency_eV": 5.09, "highest_plasma_frequency_eV": 5.59, "resistivity_times_mean_free_path_along_best_axis_1e-16_ohm_m2": 8.05, "resistivity_times_mean_free_path_along_worst_axis_1e-16_ohm_m2": 9.57}, "structure": {"cell": {"a": 3.493, "b": 3.756, "c": 3.804}, "sites": [["Ni", "1a", 0, 0, 0], ["Ir", "1g", 0, 0.5, 0.5], ["Cu", "1f", 0.5, 0.5, 0], ["Ga", "1d", 0.5, 0, 0.5]], "relaxed_in": "r²SCAN", "starting_structure": "a calculated one from the Alexandria database"}, "ground_state": {"method": "r²SCAN", "program": "dft", "energy_above_hull_meV_per_atom": 48, "magnetic_order": "none"}, "notes_on_the_results": {"notes": ["The plasma frequency is 5.59 eV along a, 5.18 along b and 5.09 along c, with a root mean square of 5.29. On their own k-mesh, these sums have 0.67 states per eV and atom at the Fermi level.", "The resistivity times λ is 8.05 × 10⁻¹⁶ Ω m² along a, 9.14 along c and 9.57 along b, with a harmonic mean of 8.87."]}, "run_times": {"this_property": ["r²SCAN single point with band energies, 4 runs (4 atoms, 896 k-points): from 11 s (bands at 250 k-points) to 21 s (bands at 320 k-points) on 4 vCPUs, summing to 60 s.", "r²SCAN single point with band energies (4 atoms, 896 k-points, bands at 1,620 k-points): 9 s on 16 vCPUs (AMD EPYC).", "BoltzTraP2, band interpolation and Boltzmann transport, 3 runs (4 atoms, 7 bands): from 7 s (250 irreducible k-points) to 20 s (1,620 irreducible k-points) on 4 vCPUs (Intel Xeon), summing to 37 s.", "Together these used 8.9 vCPU-minutes."]}}